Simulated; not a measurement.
{"formula": "Ni4Zn3In", "space_group": "R-3m", "property": "electric field gradients and quadrupole couplings", "method": {"name": "r²SCAN", "program": "our DFT code", "known_error": "In our tests on 74 crystals, 83 quadrupole couplings of various elements lay typically 10% from the measured ones, and within 25% four times in five, though small ones can be far off."}, "notes": ["The gradients are for atoms at rest. Vzz is the tensor's principal value of largest size. A coupling is the size of eQVzz/h, for the isotope's tabulated quadrupole moment Q (Stone, IAEA, INDC(NDS)-0833, 2021). A site's number counts its element's sites in the structure's order.", "Spin–orbit coupling is left out, which can move the gradients at and beside In. In our tests it moved some heavy elements' by next to nothing, and Bi's in Bi₂Se₃ by over half."], "caution": "Some of these results are doubtful; see the notes after them.", "structure": {"cell": {"a": 4.116, "c": 20.447}, "sites": [["Ni", "6c", 0, 0, 0.1186], ["Ni", "6c", 0, 0, 0.3725], ["Zn", "3a", 0, 0, 0], ["Zn", "6c", 0, 0, 0.2525], ["In", "3b", 0, 0, 0.5]], "relaxed_in": "r²SCAN", "starting_structure": "a calculated one from the Alexandria database"}, "values": {"sites": {"Ni1": {"Vzz_1e21_V_per_m2": 0.13, "asymmetry": 0.0, "isotope": "61Ni", "quadrupole_coupling_size_MHz": 0.497, "highest_NQR_line_MHz": 0.248}, "Ni2": {"Vzz_1e21_V_per_m2": 0.17, "asymmetry": 0.0, "isotope": "61Ni", "quadrupole_coupling_size_MHz": 0.663, "highest_NQR_line_MHz": 0.331}, "Zn1": {"Vzz_1e21_V_per_m2": -0.81, "asymmetry": 0.0, "isotope": "67Zn", "quadrupole_coupling_size_MHz": 2.39, "highest_NQR_line_MHz": 0.717}, "Zn2": {"Vzz_1e21_V_per_m2": 1.14, "asymmetry": 0.0, "isotope": "67Zn", "quadrupole_coupling_size_MHz": 3.37, "highest_NQR_line_MHz": 1.01}, "In": {"Vzz_1e21_V_per_m2": -1.14, "asymmetry": 0.0, "Vzz_axis": "along c (towards a neighbouring Ni)", "isotope": "115In", "quadrupole_coupling_size_MHz": 21.4, "highest_NQR_line_MHz": 3.56}}}, "ground_state": {"method": "r²SCAN", "program": "our DFT code", "energy_above_hull_meV_per_atom": 62, "magnetic_order": "none"}, "notes_on_the_results": {"notes": ["By Löwdin's projections, In's p orbital along the axis of Vzz holds 1.04 electrons, and the two across it 1.00 each on average. These counts move charge from anions to cations, so they compare only between sites with like neighbours, and to about 0.03 electron. In our tests an imbalance of under 0.2 electron followed the gradient poorly.", "The gradient at Ni1 and Ni2 is less sure than the known error says. In our repeats of gradients over 0.3 × 10²¹ V/m² that passed our other checks, our DFT code's and VASP's sizes differed by over a quarter at 17 of 48 sites of Ni and 12 of 44 of Ir, against 4% of all others.", "At Ni1, Ni2, Zn1 and Zn2, a coarser mesh of k-points may change the gradient by up to a quarter, or by 0.04 × 10²¹ V/m² where it is small."]}, "run_times": {"this_property": ["Our DFT code, r²SCAN single point with electric field gradients (8 atoms, 4,000 k-points): 23 s on 16 vCPUs (AMD EPYC).", "Our DFT code, r²SCAN single point with electric field gradients (8 atoms, 2,048 k-points): 46 s on 4 vCPUs (AMD EPYC).", "Our DFT code, r²SCAN single point (8 atoms, 864 k-points): 36 s on 4 vCPUs (Intel Xeon).", "Together these used 12 vCPU-minutes."]}}